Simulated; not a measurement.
{"material": "amorphous Sb₁₆Si₈Te₅₄.₇S₂₁.₃", "family": "chalcogenide glasses", "design": {"Ge": 0, "As": 0, "Sb": 16, "Si": 8, "Ga": 0, "chalcogens": {"Te": 72, "S": 28}}, "nominal_atomic_percent": {"Sb": 16, "Si": 8, "Te": 54.72, "S": 21.28}, "method": "One small cell of this glass, which a learned potential quenched from the melt. r²SCAN-D3 in the DFT code relaxed the atoms without spin, in a cell whose volume the potential had set, and HSE06 was run on the result. A gap lies between a cell's highest filled and lowest empty levels at Γ. The gap without tail states leaves about four orbitals per hundred atoms out of each band. The formation energy is from the elements' crystals, with no correction. The quench is many orders of magnitude faster than any real melt's, and the glass has no hydrogen or pores, so a deposited film may be denser or lighter. This composition may crystallise or unmix when it is really melted. In tests r²SCAN-D3 lowered the potential's resting cells by 20 to 75 meV/atom, so the potential's structures are approximate. No glass with Sb and without Ge was compared with measurements. In such selenides this potential has given Sb four Se at 2.72 Å, where measured Ge–Ga–Sb–Se glasses have three at 2.58 Å, so this network may be its artefact.", "check_against_measurements": "None of these values has been checked against measurements.", "atoms_in_the_cell": {"S": 17, "Sb": 12, "Si": 6, "Te": 43}, "shows_crystalline_order": false, "formation_energy_ev_per_atom": -0.112, "r2scan_gap_ev": 0.327, "r2scan_gap_without_tail_states_ev": 0.978, "hse06_gap_ev": 0.528, "hse06_gap_without_tail_states_ev": 1.3, "relaxation": {"converged": true, "steps": 24, "energy_change_ev": -2.701, "largest_force_left_ev_per_angstrom": 0.06}, "structure_from_the_learned_potential": {"cubic_cell_side_angstrom": 13.737, "positions_angstrom": {"S": [[7.939, 4.4, 12.878], [6.727, 1.347, 6.759], [10.288, 3.981, 6.821], [10.012, 1.053, 8.59], [4.756, 6.661, 8.526], [7.427, 7.646, 0.128], [9.824, 4.254, 10.134], [4.009, 2.126, 4.567], [11.34, 3.49, 13.255], [3.12, 3.54, 7.785], [7.048, 12.888, 8.96], [10.914, 12.392, 13.694], [11.272, 7.12, 8.6], [4.699, 6.034, 12.002], [7.649, 7.068, 10.444], [6.157, 3.897, 9.521], [5.913, 4.707, 5.994]], "Sb": [[2.272, 10.432, 1.733], [11.994, 5.824, 6.629], [11.899, 12.034, 2.273], [2.734, 4.086, 5.377], [12.033, 13.707, 7.499], [6.915, 10.588, 9.711], [5.035, 13.273, 7.61], [2.621, 4.86, 11.32], [12.436, 5.968, 10.38], [8.874, 0.233, 0.666], [9.372, 10.348, 13.194], [7.526, 5.953, 1.983]], "Si": [[8.408, 6.465, 12.385], [5.91, 2.642, 5.331], [5.848, 5.915, 10.218], [4.947, 4.619, 7.913], [9.612, 3.308, 12.057], [10.799, 3.02, 8.633]], "Te": [[13.254, 9.648, 1.576], [4.194, 7.545, 3.488], [1.972, 12.917, 0.38], [3.19, 2.419, 12.906], [1.133, 6.572, 3.447], [13.223, 12.701, 10.028], [6.034, 1.688, 1.421], [1.306, 7.376, 9.756], [8.761, 0.986, 11.718], [6.994, 7.934, 3.939], [3.471, 9.393, 5.853], [9.714, 10.678, 10.444], [0.739, 8.187, 5.812], [3.126, 9.115, 13.083], [11.023, 0.773, 4.641], [6.829, 11.818, 13.096], [0.628, 8.967, 11.931], [12.519, 4.804, 3.18], [13.682, 10.191, 8.029], [0.987, 0.513, 2.688], [7.661, 2.726, 3.486], [13.069, 1.414, 11.278], [6.061, 11.04, 5.54], [11.297, 11.005, 6.915], [8.717, 12.864, 4.82], [9.536, 10.726, 3.229], [1.462, 0.363, 6.704], [5.163, 13.262, 3.066], [10.721, 2.347, 1.691], [7.572, 9.404, 7.21], [10.78, 6.975, 2.594], [3.687, 0.823, 10.006], [1.45, 3.366, 1.134], [3.585, 10.625, 8.718], [10.101, 7.492, 5.226], [1.115, 5.821, 13.538], [4.756, 5.269, 1.88], [0.272, 2.575, 5.194], [1.43, 12.233, 4.65], [5.785, 10.893, 1.756], [10.845, 7.208, 12.584], [3.294, 12.114, 11.176], [13.344, 3.055, 8.979]]}}, "structure_relaxed_by_dft": {"cubic_cell_side_angstrom": 13.737, "positions_angstrom": {"S": [[8.021, 4.404, 12.776], [6.691, 1.566, 7.353], [10.419, 3.766, 6.645], [9.894, 0.831, 8.501], [4.893, 6.969, 8.673], [7.551, 7.523, 0.244], [9.62, 4.012, 9.906], [4.091, 2.031, 5.088], [11.454, 3.573, 12.887], [2.877, 4.149, 7.825], [6.764, 12.809, 9.453], [10.908, 12.437, 0.373], [11.194, 6.942, 8.713], [4.739, 6.165, 12.164], [7.722, 7.066, 10.508], [5.886, 4.029, 9.691], [5.886, 4.845, 6.207]], "Sb": [[1.823, 10.54, 1.195], [12.006, 5.736, 6.745], [11.871, 11.628, 2.665], [2.83, 4.132, 5.301], [12.054, 13.539, 7.756], [6.952, 10.409, 9.822], [4.985, 13.378, 7.892], [2.909, 4.638, 11.405], [12.264, 5.607, 10.554], [9.04, 0.382, 0.861], [9.47, 10.323, 13.642], [7.642, 5.688, 2.059]], "Si": [[8.513, 6.466, 12.428], [5.975, 2.727, 5.787], [5.841, 6.066, 10.372], [4.838, 4.922, 8.058], [9.636, 3.24, 11.934], [10.682, 2.78, 8.498]], "Te": [[12.93, 9.519, 1.048], [4.685, 7.97, 2.589], [1.597, 12.949, 13.42], [3.528, 2.244, 13.117], [1.595, 6.903, 3.135], [13.18, 12.521, 10.145], [6.072, 2.148, 1.789], [1.162, 6.806, 9.806], [8.672, 0.956, 11.899], [7.097, 7.633, 4.014], [3.714, 9.593, 5.839], [9.585, 10.869, 10.762], [0.918, 8.65, 5.529], [2.881, 9.043, 12.809], [11.058, 0.695, 4.139], [6.868, 11.454, 13.205], [0.626, 9.131, 11.188], [13.105, 5.26, 2.991], [0.117, 10.321, 7.804], [0.498, 0.21, 2.283], [7.774, 2.782, 3.976], [12.757, 1.298, 11.415], [6.147, 11.363, 5.768], [11.286, 10.976, 6.849], [8.645, 13.117, 4.257], [9.223, 10.521, 3.226], [1.415, 0.129, 6.399], [4.739, 13.706, 2.787], [11.018, 2.241, 1.672], [7.954, 9.86, 7.157], [10.804, 6.827, 2.64], [3.378, 0.939, 10.287], [1.53, 3.165, 1.149], [3.265, 10.641, 8.435], [10.423, 7.558, 5.328], [1.037, 5.41, 13.294], [4.763, 5.135, 2.086], [0.456, 2.492, 5.343], [1.7, 12.22, 4.092], [5.359, 11.062, 1.742], [10.913, 7.228, 12.541], [3.461, 12.143, 11.355], [13.206, 2.697, 9.074]]}}, "run_times": ["a learned potential's quench at 0.5 K/ps in LAMMPS, 4 melts to a run, 4 runs (399 to 400 atoms): 7,225 to 7,581 s each on 4 vCPUs (AMD EPYC).", "a learned potential's quench of 6 small cells in LAMMPS (78 atoms): 310 s on 4 vCPUs (AMD EPYC).", "r²SCAN-D3 relaxation, 6 runs (78 to 83 atoms): 140 to 491 s each on 16 vCPUs (AMD EPYC, Intel Xeon).", "r²SCAN-D3 single point, 6 runs (78 to 83 atoms): 10 to 14 s each on 16 vCPUs (AMD EPYC, Intel Xeon).", "HSE06 single point, 6 runs (78 to 83 atoms): 26 to 106 s each on 16 vCPUs (AMD EPYC)."]}